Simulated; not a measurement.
{"stack_from_the_bottom_up": "Mo(110) | 3 atomic planes of N-terminated TiN(111) | Cu(111)", "subject": "The electrical resistance and the adhesion of a thin crystalline layer between two conductors, as at the floor of a via in a chip's wiring.", "series": ["Mo(110) | 3 atomic planes of N-terminated TiN(111) | another conductor (what changes is that conductor, and with it the match of the lattices)", "Cu(111) | 3 atomic planes of N-terminated TiN(111) | another conductor (what changes is that conductor, and with it the match of the lattices)", "Films of N-terminated TiN(111) between Mo(110) and Cu(111) (what changes is the film's thickness)"], "method": {"structure": "Plane-wave PAW r²SCAN in our DFT code, at 0 K, with a smooth cutoff centred on 510 eV and no spin–orbit coupling. The slab has 136 atoms and 69 Å², with vacuum beyond it and a dipole correction. Its crystals share one plane lattice, at which each bulk was relaxed along the normal. Each lead's outer planes keep that bulk's spacing, and the upper ones move as one block. The rest was relaxed with 12 k-points in the plane and 0.2 eV of Gaussian smearing, without spin.", "search": "The learned potentials PET-MAD-XS and PET-MAD proposed forms, in 495 relaxations and short anneals. Those varied each crystal's translation and twin, and the number of each lead's atoms at its face (by whole formula units), which come from or go to its bulk. 2 of 2 independent searches ended within 0.01 J/m² of PET-MAD's lowest. r²SCAN relaxed 8 forms, and the lowest that kept both leads' crystals whole is given. The faces, their terminations and orientation, and the repeat were chosen, and not searched. The interfaces were kept sharp, so mixing and reaction weren't tried.", "resistance": "Landauer transmission at zero bias between two semi-infinite perfect crystals, from plane-wave PAW DFT in our DFT code, in r²SCAN, PBEsol and LAK (the meta-GGA of Lebeda, Aschebrock and Kümmel), all on one structure. The junction's potential comes from a slab of 246 atoms, with about 15 Å or more of each crystal, k-points that span 38 Å or more, a Gaussian smearing of 0.1 eV and no search for lower electronic states. Each crystal's potential comes from a bulk run of its own. The plane waves fade out smoothly around 510 eV in r²SCAN, 480 eV in PBEsol and 570 eV in LAK. The conductance per area, G, is averaged over the electrons' energies at 300 K, with the atoms at rest, and is summed over 74 inequivalent k-points in r²SCAN, on a fixed mesh of 18×8. With G₁ and G₂ the perfect crystals' ballistic conductances, the specific resistance is 1/G − (1/G₁ + 1/G₂)/2, a formula that takes the arriving electrons' directions to be randomised. 1 fΩ m² is 10⁻¹⁵ Ω m².", "adhesion": "The work of adhesion parts two materials. A bare lead is left with a perfect, pure face, for which any atoms come from or go to its bulk, and a film stays on its other side. Each half keeps the stack's plane lattice, and was shaken and relaxed by r²SCAN, with no search for reconstructions. The energies are single points with 26 k-points and 0.15 eV of smearing, extrapolated to none, each with a search for lower electronic states, which tries other magnetic orders in r²SCAN only. PBEsol and RPBE use r²SCAN's structures, scaled evenly to their own mean volume of the two leads."}, "checks_and_errors": {"resistance": "This method missed its lab check. On sharp joins of 27 pairs of elemental metals, the main method differed from the resistances measured in cold, mostly sputtered multilayers by a factor of 1.8 on average, with 16 too high, and several off by over threefold. A magnet counted by a quarter of the sum of its two spins' resistances. Without the 4 pairs that mix most in those samples the mean factor was 1.6. Where two pairs' measurements differ by over 75%, it ordered them rightly 83% of the time. Through a layer of h-BN it was many orders of magnitude under the one measurement, whose transferred sheet may not have been in clean contact. We found no usable measurement for a conducting liner, a residue or a compound's join. As a second code, SIESTA with TBtrans repeated 88 of our smaller junctions in PBEsol, on the same structures and by the same formula. Of those, 53 had a liner or residue, and 81 were drawn at random. It gave no result on 2 more. It hadn't finished 2 more. Our DFT code's whole resistance differed from SIESTA's by a median 1.9%, and by at most 17%.", "adhesion": "Works of adhesion missed our lab check, on 12 similar pairs, nearly all with Cu. Clean cells at 0 K differed from the measurements, most of which were made hot, by 99% of their size on average (10 too high).", "our_tests_of_these_stacks": "In 12 stacks, longer leads with refined k-points moved the resistance by under 4%, but by 9% through graphene. In eight, denser k-points moved the work by under 1%. Relaxing 4 Å more of each lead moved the work by up to 3%, and the resistance by up to 4% in six joins and by 5, 9 and 21% through three crystalline films. In 11 such stacks drawn at random, a search of twice the effort from another seed found a form over 0.01 J/m² lower once, by 0.08 J/m². The match matters more: Mo(001) | TiN(001) | Mo(001) had about three times the resistance and twice the adhesion with Mo[100] along TiN[110], atom for atom, as with their cube axes aligned, at 8:9 cells.", "limits": "The film has no vacancies or grain boundaries, and its atoms are at rest, so it lacks a real film's own resistivity, and its resistance needn't rise with its thickness. A real liner is often amorphous, off its formula or oxidised. A small repeat has no widely spaced misfit dislocations, and fixes the crystals' orientation and strain."}, "layers_in_r²SCAN": {"lower Mo": {"crystal": "bcc", "surface_cells": 10, "principal_strains_in_the_plane_percent": [-0.2, -1.9], "strain_along_the_normal_percent": 1.0}, "TiN": {"crystal": "rock salt", "surface_cells": 9, "principal_strains_in_the_plane_percent": [-0.6, -0.9], "height_from_its_lowest_atom_to_its_highest_A": 2.4, "mean_and_largest_distance_of_an_atom_from_its_crystal's_site_A": [0.11, 0.19], "least_angle_between_its_closest_rows_of_metal_atoms_and_those_of_the_crystal_below_deg": 0}, "upper Cu": {"crystal": "fcc", "surface_cells": 12, "principal_strains_in_the_plane_percent": [1.9, 1.5], "strain_along_the_normal_percent": -1.2, "least_angle_between_its_closest_rows_of_metal_atoms_and_those_of_the_crystal_below_deg": 29}, "atoms_added_to_the_lower_and_the_upper_lead's_perfect_face": [-1, 0]}, "resistance": {"by_method": {"r²SCAN": {"specific_resistance_fOhm_m2": 7.37, "conductance_per_fOhm_m2": 0.1212, "perfect_crystal's_ballistic_conductance_per_fOhm_m2": {"lower Mo": 1.17, "upper Cu": 1.11}, "percent_of_channels_reflected": {"lower Mo": 89.6, "upper Cu": 89.1}, "percent_that_must_reflect_for_want_of_a_channel_at_the_same_wavevector_of_this_cell": {"lower Mo": 10.0, "upper Cu": 6.0}, "change_in_the_resistance_on_every_other_k_point_percent": -3.1}, "PBEsol": {"specific_resistance_fOhm_m2": 6.18, "conductance_per_fOhm_m2": 0.142, "perfect_crystal's_ballistic_conductance_per_fOhm_m2": {"lower Mo": 1.22, "upper Cu": 1.11}, "percent_of_channels_reflected": {"lower Mo": 88.3, "upper Cu": 87.2}, "percent_that_must_reflect_for_want_of_a_channel_at_the_same_wavevector_of_this_cell": {"lower Mo": 12.0, "upper Cu": 4.0}, "change_in_the_resistance_on_every_other_k_point_percent": -2.0}, "LAK": {"specific_resistance_fOhm_m2": 8.16, "conductance_per_fOhm_m2": 0.1105, "perfect_crystal's_ballistic_conductance_per_fOhm_m2": {"lower Mo": 1.13, "upper Cu": 1.11}, "percent_of_channels_reflected": {"lower Mo": 90.2, "upper Cu": 90.1}, "percent_that_must_reflect_for_want_of_a_channel_at_the_same_wavevector_of_this_cell": {"lower Mo": 9.0, "upper Cu": 8.0}, "change_in_the_resistance_on_every_other_k_point_percent": -2.4}}, "range_across_methods_as_percent_of_their_mean": 27.3, "what_it_adds_to_a_via_of_10_by_10_nm_in_r²SCAN_ohm": 73.7}, "adhesion": {"lower Mo | TiN": {"work_of_adhesion_J_m2": {"r²SCAN": 8.17, "PBEsol": 8.47, "RPBE": 6.77}, "work_functions_of_the_parted_faces_in_r²SCAN_eV": {"lower half": 4.62, "upper half": 7.89}}, "TiN | upper Cu": {"work_of_adhesion_J_m2": {"r²SCAN": 2.14, "PBEsol": 2.38, "RPBE": 1.16}, "work_functions_of_the_parted_faces_in_r²SCAN_eV": {"lower half": 7.04, "upper half": 4.77}}}, "other_low_forms": [{"r²SCAN_energy_over_the_given_form_J_m2": 0.018, "r²SCAN_specific_resistance_fOhm_m2": 7.53}], "with_copper_for_comparison": {"Cu(111) | 3 atomic planes of N-terminated TiN(111) | Cu(111)": {"specific_resistance_fOhm_m2": {"r²SCAN": 2.14, "PBEsol": 1.83, "LAK": 2.37}, "work_of_adhesion_J_m2": {"r²SCAN": 3.61, "PBEsol": 3.61, "RPBE": 2.35}}}, "bonds_and_charges_in_r²SCAN": {"lower Mo | TiN": {"spacing_of_the_two_first_layers_A": 1.26, "their_ranges_of_heights_A": [0.06, 0.07], "pairs_of_the_two_materials": {"Mo-N": {"shortest_A": 2.07, "within_2.59_A": {"per_nm2": 39.3, "mean_A": 2.13}}, "Mo-Ti": {"shortest_A": 2.95, "within_3.48_A": {"per_nm2": 39.3, "mean_A": 3.1}}}, "atoms_at_the_interface": {"lower Mo": {"Mo": {"atoms": 9, "mean_bader_charge_e": 0.77}}, "TiN": {"N": {"atoms": 9, "mean_bader_charge_e": -1.62}}}}, "TiN | upper Cu": {"spacing_of_the_two_first_layers_A": 1.76, "their_ranges_of_heights_A": [0.1, 0.11], "pairs_of_the_two_materials": {"N-Cu": {"shortest_A": 1.94, "within_2.44_A": {"per_nm2": 17.5, "mean_A": 2.02}}, "Ti-Cu": {"shortest_A": 2.81, "within_3.32_A": {"per_nm2": 30.6, "mean_A": 3.07}}}, "atoms_at_the_interface": {"TiN": {"N": {"atoms": 9, "mean_bader_charge_e": -1.5}}, "upper Cu": {"Cu": {"atoms": 12, "mean_bader_charge_e": 0.25}}}}, "the leads' deeper relaxed planes": {"lower Mo": {"Mo": {"atoms": 20, "mean_bader_charge_e": 0.01}}, "upper Cu": {"Cu": {"atoms": 24, "mean_bader_charge_e": 0.01}}}, "net_bader_charge_e_per_nm2": {"lower Mo": 10.2, "TiN": -14.8, "upper Cu": 4.5}}, "structure": {"about": "The relaxed slab. Its first 20 atoms and its next 24 are perfect crystal, which the lower and the upper lead continue.", "cell_A": [[5.1481, 0.0, 0.0], [-2.5345, 13.3519, 0.0], [0.0, 0.0, 36.0]], "atoms_A": [["Mo", -2.028, 10.682, 8.75], ["Mo", 0.293, 12.017, 8.75], ["Mo", 0.0, 0.0, 8.75], ["Mo", 2.321, 1.335, 8.75], ["Mo", -0.507, 2.67, 8.75], ["Mo", 1.814, 4.006, 8.75], ["Mo", -1.014, 5.341, 8.75], ["Mo", 1.307, 6.676, 8.75], ["Mo", -1.521, 8.011, 8.75], ["Mo", 0.8, 9.346, 8.75], ["Mo", -0.614, 10.014, 6.5], ["Mo", 1.707, 11.349, 6.5], ["Mo", -1.121, 12.684, 6.5], ["Mo", 3.734, 0.668, 6.5], ["Mo", 0.907, 2.003, 6.5], ["Mo", 3.227, 3.338, 6.5], ["Mo", 0.4, 4.673, 6.5], ["Mo", 2.721, 6.008, 6.5], ["Mo", -0.107, 7.344, 6.5], ["Mo", 2.214, 8.679, 6.5], ["Cu", -1.587, 11.669, 26.99], ["Cu", 0.987, 11.669, 26.99], ["Cu", 2.242, 0.542, 26.99], ["Cu", 4.816, 0.542, 26.99], ["Cu", 3.535, 2.768, 26.99], ["Cu", 0.961, 2.768, 26.99], ["Cu", -0.319, 4.993, 26.99], ["Cu", 2.255, 4.993, 26.99], ["Cu", 0.974, 7.218, 26.99], ["Cu", 3.548, 7.218, 26.99], ["Cu", 2.268, 9.444, 26.99], ["Cu", -0.306, 9.444, 26.99], ["Cu", -0.3, 12.409, 29.028], ["Cu", 2.274, 12.409, 29.028], ["Cu", 3.528, 1.282, 29.028], ["Cu", 0.954, 1.282, 29.028], ["Cu", -0.326, 3.508, 29.028], ["Cu", 2.248, 3.508, 29.028], ["Cu", 0.967, 5.733, 29.028], ["Cu", 3.541, 5.733, 29.028], ["Cu", 2.261, 7.958, 29.028], ["Cu", -0.313, 7.958, 29.028], ["Cu", -1.594, 10.184, 29.028], ["Cu", 0.98, 10.184, 29.028], ["Mo", 0.212, 12.023, 13.209], ["Mo", 5.06, 0.004, 13.25], ["Mo", 2.262, 1.346, 13.278], ["Mo", -0.513, 2.69, 13.281], ["Mo", 1.857, 4.022, 13.264], ["Mo", -0.935, 5.343, 13.236], ["Mo", 1.4, 6.668, 13.229], ["Mo", -1.436, 8.004, 13.238], ["Mo", 0.838, 9.345, 13.225], ["Mo", 3.086, 10.689, 13.185], ["Mo", 1.698, 11.365, 10.98], ["Mo", -1.143, 12.706, 10.985], ["Mo", 3.711, 0.677, 10.998], ["Mo", 0.893, 2.003, 11.008], ["Mo", 3.225, 3.33, 11.006], ["Mo", 0.409, 4.662, 10.999], ["Mo", 2.734, 5.997, 10.996], ["Mo", -0.094, 7.338, 10.992], ["Mo", 2.226, 8.673, 10.98], ["Mo", -0.606, 10.018, 10.976], ["N", 1.825, 12.471, 16.776], ["N", 1.785, 0.628, 16.81], ["N", 4.293, 2.123, 16.826], ["N", 1.667, 3.571, 16.838], ["N", -0.911, 5.048, 16.843], ["N", 1.629, 6.523, 16.84], ["N", -0.917, 7.976, 16.829], ["N", 1.736, 9.468, 16.812], ["N", -0.798, 10.984, 16.786], ["Ti", 2.61, 10.975, 18.15], ["Ti", 0.035, 12.464, 18.162], ["Ti", 0.0, 0.601, 18.042], ["Ti", 2.572, 2.084, 18.19], ["Ti", -0.017, 3.571, 18.213], ["Ti", 2.548, 5.054, 18.054], ["Ti", -0.013, 6.534, 18.204], ["Ti", 2.581, 8.015, 18.187], ["Ti", 0.024, 9.493, 18.034], ["N", -1.684, 12.484, 19.09], ["N", 3.475, 0.595, 19.144], ["N", 0.838, 2.062, 19.106], ["N", 3.393, 3.588, 19.125], ["N", 0.867, 5.05, 19.177], ["N", 3.387, 6.513, 19.116], ["N", 0.827, 8.043, 19.119], ["N", -1.671, 9.505, 19.146], ["N", 0.882, 10.974, 19.076], ["Cu", 2.384, 9.467, 20.851], ["Cu", -0.31, 9.464, 20.828], ["Cu", 1.002, 11.597, 20.91], ["Cu", -1.571, 11.789, 20.907], ["Cu", 4.811, 0.568, 20.834], ["Cu", 2.358, 0.56, 20.846], ["Cu", 3.547, 2.886, 20.933], ["Cu", 0.977, 2.698, 20.932], ["Cu", -0.204, 5.012, 20.879], ["Cu", 2.254, 5.02, 20.847], ["Cu", 0.985, 7.338, 20.928], ["Cu", 3.559, 7.152, 20.935], ["Cu", 1.014, 10.155, 22.889], ["Cu", -1.554, 10.226, 22.892], ["Cu", 2.277, 12.425, 22.908], ["Cu", -0.257, 12.422, 22.912], ["Cu", 0.988, 1.248, 22.895], ["Cu", 3.565, 1.32, 22.898], ["Cu", 2.248, 3.528, 22.924], ["Cu", -0.285, 3.52, 22.929], ["Cu", 3.576, 5.703, 22.905], ["Cu", 1.007, 5.778, 22.909], ["Cu", -0.312, 7.98, 22.921], ["Cu", 2.302, 7.978, 22.923], ["Cu", 2.283, 10.93, 24.948], ["Cu", -0.282, 10.93, 24.951], ["Cu", -1.569, 13.15, 24.956], ["Cu", 1.006, 13.164, 24.956], ["Cu", 2.257, 2.026, 24.952], ["Cu", -0.308, 2.025, 24.955], ["Cu", 3.552, 4.25, 24.963], ["Cu", 0.979, 4.266, 24.963], ["Cu", -0.304, 6.481, 24.955], ["Cu", 2.28, 6.482, 24.957], ["Cu", 0.991, 8.704, 24.959], ["Cu", -1.582, 8.719, 24.959], ["Mo", 3.314, 6.527, 15.578], ["Mo", 0.77, 8.022, 15.587], ["Mo", -1.738, 9.536, 15.571], ["Mo", 0.943, 11.052, 15.561], ["Mo", -1.549, 12.537, 15.527], ["Mo", 3.518, 0.662, 15.533], ["Mo", 0.874, 2.123, 15.553], ["Mo", 3.375, 3.584, 15.56], ["Mo", 0.751, 5.05, 15.565]]}, "run_times": ["r²SCAN relaxation of a bulk crystal, in our DFT code, 3 runs (1 to 2 atoms): 4 to 5 s each on 8 vCPUs (AMD EPYC).", "r²SCAN relaxation of the bulk crystals on their common plane lattice, in our DFT code (2 atoms): 109 s on 16 vCPUs (Intel Xeon 6975P-C).", "search for the stack's forms with the learned potentials PET-MAD-XS and PET-MAD, 2 runs (136 atoms): 1,419 to 1,494 s each on 16 vCPUs (AMD EPYC).", "r²SCAN relaxation of the stack, in our DFT code, 8 runs (133 to 136 atoms): 670 to 6,803 s each on 16 vCPUs (AMD EPYC, AMD EPYC 9755, AMD EPYC 9R45, Intel Xeon).", "r²SCAN single point of a strained bulk crystal, in our DFT code, 2 runs (1 atoms): 48 to 68 s each on 16 vCPUs (AMD EPYC 9755, Intel Xeon).", "r²SCAN single point, in our DFT code, 2 runs (136 atoms): 72 to 74 s each on one H100.", "r²SCAN relaxation of one of the parted halves, in our DFT code, 4 runs (50 to 87 atoms): 161 to 481 s each on 16 vCPUs (AMD EPYC 9755, Intel Xeon).", "r²SCAN single point, in our DFT code, 4 runs (50 to 87 atoms): 991 to 2,405 s each on 16 vCPUs (AMD EPYC, AMD EPYC 9755, Intel Xeon 6975P-C).", "PBEsol relaxation of a bulk crystal, in our DFT code, 2 runs (1 atoms): 5 to 6 s each on 8 vCPUs (AMD EPYC).", "PBEsol single point, in our DFT code, 4 runs (50 to 87 atoms): 265 to 677 s each on 16 vCPUs (AMD EPYC, AMD EPYC 9R45, Intel Xeon).", "RPBE relaxation of a bulk crystal, in our DFT code, 2 runs (1 atoms): 5 to 6 s each on 8 vCPUs (AMD EPYC).", "RPBE single point, in our DFT code, 4 runs (50 to 87 atoms): 303 to 873 s each on 16 vCPUs (AMD EPYC, Intel Xeon, Intel Xeon 6975P-C).", "PBEsol single point, in our DFT code (136 atoms): 49 s on one H100.", "RPBE single point, in our DFT code (136 atoms): 43 s on one H100.", "PBEsol single point of a strained bulk crystal, in our DFT code (1 atoms): 35 s on 16 vCPUs (Intel Xeon).", "RPBE single point of a strained bulk crystal, in our DFT code (1 atoms): 36 s on 16 vCPUs (Intel Xeon).", "r²SCAN transmission in our DFT code, 2 runs (246 atoms): 137 to 149 s each on one H100.", "PBEsol transmission in our DFT code (246 atoms): 137 s on one H100.", "LAK transmission in our DFT code (246 atoms): 192 s on one H100."]}